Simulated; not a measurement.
{"formula": "MnGa2", "space_group": "P4/mmm", "property": "altermagnetism and spin splitting", "method": {"name": "r²SCAN", "program": "dft", "known_error": "Its classing of a given order agreed with a second analysis for all 137 antiferromagnets in our tests, so it is as sure as the calculated order and structure."}, "notes": ["The remaining notes are on the crystal's structure and ground state.", "r²SCAN can give a metal moments that are too large, or that the real one lacks, and can choose the wrong order."], "structure": {"cell": {"a": 4.315, "c": 2.627}, "sites": [["Mn", "1a", 0, 0, 0], ["Ga", "2e", 0, 0.5, 0.5]], "relaxed_in": "r²SCAN", "starting_structure": "a calculated one from the Alexandria database"}, "values": {"is_altermagnet": false, "largest_spin_moment_within_a_sphere_μB": 2.53}, "ground_state": {"method": "r²SCAN", "program": "dft", "energy_above_hull_meV_per_atom": 19, "magnetic_order": "antiferromagnetic"}, "notes_on_the_results": {"notes": ["In the calculated order, spins are parallel out to 2.63 Å, and opposed in all of the Mn–Mn pairs at 4.31 Å and in all at 5.05 Å. The real crystal's pattern can be another.", "It isn't an altermagnet, since a translation takes one spin's atoms to the other's, which makes the two spins' bands the same at every k-point. None of the orders that were searched is one."]}}